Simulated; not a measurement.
{"formula": "Cu0.5Ag0.5CrSe2", "space_group": "R3m", "property": "random alloy", "of": {"alloy": "Cu1-xAgxCrSe2", "x": 0.5}, "method": {"name": "r²SCAN on a special quasirandom cell of 64 atoms, at 0 K and without the entropy of mixing; the gap is HSE06's without spin–orbit coupling, from that cell's highest filled level to its lowest empty one", "program": "The DFT code, and icet 4.0 for the arrangement", "known_error": "In our tests on 44 magnetic insulators of 3d metals, HSE06 missed the measured gap, mostly an edge of absorption, by 0.7 eV on average, and was usually too wide."}, "notes": ["The gap is that of one small arrangement, whose outermost levels may lie on a few atoms, so it can differ in a larger cell.", "Without a U, r²SCAN's gap in a compound with moments on an open d shell can be several times too narrow, or missing.", "HSE06 can hold up the moments of an open d shell, and open a false gap in a compound that is really a metal, or make a real gap far too wide.", "r²SCAN can choose the wrong magnetic order for an end member, or give one to a crystal that really has none."], "values": {"band_gap_eV": 1.08, "mixing_energy_meV_per_atom": 18.6, "interaction_parameter_eV_per_shared_site": 0.297, "formation_energy_eV_per_atom": -0.564, "net_spin_moment_μB_per_atom": 0.0, "mean_sizes_of_spin_moments_in_atomic_spheres_μB": {"Cr": 2.93, "Se": 0.09}, "density_g_per_cm3": 6.09, "volume_Å3_per_atom": 20.15, "volume_above_vegards_law_percent": 0.1}, "structure": {"cell": {"a": 3.732, "c": 20.046}, "sites": [[{"Cu": 0.5, "Ag": 0.5}, "3a", 0, 0, 0], ["Cr", "3a", 0, 0, 0.1473], ["Se", "3a", 0, 0, 0.4075], ["Se", "3a", 0, 0, 0.8792]], "relaxed_in": "r²SCAN", "starting_structure": "one between the relaxed CuCrSe2 and AgCrSe2, both begun in the structure of CuCrSe2, which is a measured one from the Crystallography Open Database"}, "ground_state": {"method": "r²SCAN", "program": "dft", "energy_above_hull_meV_per_atom": 57}, "notes_on_the_results": {"notes": ["Among measured and predicted phases the hull is of CuCr2Se4 (Fd-3m) and Ag, and lies 38 meV per atom below the end members in this structure, from which the mixing energy is taken.", "The cell's spins were started in the antiferromagnetic order that was found for CuCrSe2. No other start was tried, so a lower state may exist, and a real alloy's spins may be disordered. The mixing energy is taken from each end member's own lowest state, which for AgCrSe2 is antiferromagnetic.", "The structure is the supercell's average, in CuCrSe2's symmetry, and the atoms lie up to 0.36 Å from its sites. A learned potential took the relaxation's first steps, and DFT finished it.", "The formation energy is relative to fcc Ag, fcc Cu, antiferromagnetic bcc Cr and trigonal Se."]}, "run_times": {"this_property": ["r²SCAN single point, 7 runs: from 5 s (4 atoms, 578 k-points, light settings) to 15 s (4 atoms, 1,600 k-points, spin-polarised, light settings) on 4 vCPUs (AMD EPYC), summing to 63 s.", "r²SCAN single point, 7 runs (spin-polarised): from 10 s (16 atoms, 196 k-points, light settings) to 52 s (16 atoms, 400 k-points, light settings) on 16 vCPUs (AMD EPYC), summing to 3.0 min.", "r²SCAN relaxation, 2 runs (4 atoms, spin-polarised): 12 s (256 k-points, 5 steps) and 12 s (500 k-points, 2 steps) on 4 vCPUs (AMD EPYC).", "r²SCAN relaxation, 2 runs (4 atoms, spin-polarised, 3 steps): 22 s (2,916 k-points) and 24 s (3,136 k-points) on 16 vCPUs (AMD EPYC).", "r²SCAN single point with band energies, 2 runs (8 atoms, 1,568 k-points, spin-polarised): 15 s (bands at 89 k-points) and 22 s (bands at 30 k-points) on 16 vCPUs (AMD EPYC).", "The learned potential PET-OMat, first guess at the structure, which DFT may not use (4 atoms): 7 s on 4 vCPUs (Intel Xeon).", "r²SCAN single point, 16 runs: from 7 s (4 atoms, 256 k-points, light settings) to 26 s (16 atoms, 64 k-points, spin-polarised, light settings) on 4 vCPUs (AMD EPYC), summing to 4.0 min.", "r²SCAN single point, 5 runs (spin-polarised): from 11 s (8 atoms, 250 k-points, light settings) to 3.9 min (64 atoms, 45 k-points) on 16 vCPUs (AMD EPYC), summing to 4.8 min.", "r²SCAN relaxation, 3 runs (4 atoms, spin-polarised): from 9 s (108 k-points, 2 steps) to 18 s (256 k-points, 5 steps) on 4 vCPUs (AMD EPYC), summing to 40 s.", "r²SCAN relaxation, 3 runs (spin-polarised): from 8 s (8 atoms, 128 k-points, 2 steps) to 5.2 min (64 atoms, 18 k-points, 5 steps) on 16 vCPUs (AMD EPYC), summing to 5.6 min.", "r²SCAN single point with band energies, 5 runs (spin-polarised): from 16 s (8 atoms, 256 k-points, bands at 89 k-points) to 13 min (64 atoms, 45 k-points, bands at 88 k-points) on 16 vCPUs (AMD EPYC), summing to 32 min.", "r²SCAN single point with band energies (8 atoms, 256 k-points, bands at 25 k-points, spin-polarised): 19 s on 4 vCPUs (AMD EPYC).", "The learned potential PET-OMat, relaxations of the shaken end members, with the choice of their supercell (64 atoms): 18 s on 4 vCPUs (Intel Xeon).", "icet and the learned potential PET-OMat, search for a special quasirandom structure, and its relaxation to start DFT from (64 atoms): 24 s on 4 vCPUs (Intel Xeon).", "HSE06 single point with band energies, 2 runs (64 atoms, 4 k-points, bands at 2 k-points, spin-polarised): 4.9 to 7.5 min each on 32 vCPUs (AMD EPYC).", "PBEsol+U single point, 6 runs (64 atoms, 4 k-points, spin-polarised): 28 to 41 s each on 16 vCPUs (AMD EPYC), summing to 3.5 min.", "PBEsol+U search for the lowest filling of the orbitals (64 atoms, 4 k-points, spin-polarised, light settings): 78 s on 16 vCPUs (AMD EPYC).", "Together these used 21 vCPU-hours.", "Its runs, timed or not, include those on its pure end members."]}}